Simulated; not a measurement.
{"formula": "Tl2PbCuF6", "space_group": "P-1", "property": "band gap", "method": {"name": "HSE06, without phonons or spin–orbit coupling, but for the values that name the coupling", "program": "dft", "known_error": "In our tests on 44 magnetic insulators of 3d metals, HSE06 missed the measured gap, mostly an edge of absorption, by 0.7 eV on average, and was usually too wide."}, "notes": ["Whether the gap is direct is judged in the zone of the magnetic cell, which is twice as large as the crystal's primitive cell and folds its bands.", "Excitations within a partly filled d shell can absorb light far below this gap.", "That is with the moments along c, and is only an estimate, since a magnet's band edges may be other states in the two methods.", "The remaining notes are on the crystal's structure and ground state.", "r²SCAN can choose the wrong magnetic order, or give one to a crystal that really has none."], "structure": {"cell": {"a": 6.05, "b": 6.017, "c": 6.191, "alpha": 116.08, "beta": 118.27, "gamma": 90.14}, "sites": [["Tl", "2i", 0.2597, 0.7327, 0.5023], ["Pb", "1a", 0, 0, 0], ["Cu", "1e", 0.5, 0.5, 0], ["F", "2i", 0.2212, 0.6591, 0.9782], ["F", "2i", 0.3003, 0.293, 0.5025], ["F", "2i", 0.3261, 0.222, 0.9844]], "relaxed_in": "r²SCAN", "starting_structure": "a calculated one from the Alexandria database"}, "values": {"band_gap_eV": 4.1, "gap_type": "indirect, but nearly direct", "least_direct_gap_eV": 4.13, "band_gap_with_spin_orbit_eV": 4.08, "sizes_of_the_largest_moments_within_atomic_spheres_μB": {"Cu": 0.82}}, "ground_state": {"method": "r²SCAN", "program": "dft", "energy_above_hull_meV_per_atom": 47, "band_gap_eV": 1.39, "band_gap_with_spin_orbit_eV": 1.36, "magnetic_order": "antiferromagnetic"}, "notes_on_the_results": {"notes": ["The gap with spin–orbit coupling is HSE06's, less the 0.02 eV that the coupling takes from the gap in r²SCAN on this structure."]}, "run_times": {"this_property": ["HSE06 single point with band energies (20 atoms, 24 k-points, bands at 4 k-points, spin-polarised): 61 s on 16 vCPUs (Intel Xeon)."]}}